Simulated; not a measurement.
{"fragment": "cyclo[CH(CH2CH3)CH2CH2CH2CH2]", "formula": "C7H14", "face": "Ni₂Al₃(10-11)", "about": "Part of a network of reactions for the thermal atomic layer deposition of Ni2Al3 on itself. The slab was cut from the crystal at rev-vdW-DF2's lattice (a = 4.023, c = 4.895 Å), and is 8.5 Å thick, with its lowest 56% of atoms held and Al outermost. In rev-vdW-DF2 it had the lowest surface energy of 27 endings of 9 low-index faces that aren't polar, each in its smallest cell, at chemical potentials midway between those of the film's equilibria with its two neighbouring solids. In rev-vdW-DF2's tests of this slab with Cl, CO and an adatom, a finer k-mesh than the energies' moved an energy of adsorption by up to 0.01 eV (0.9%), a wider cell (where the site was the same) by 0.01 eV (0.9%), and more held layers by 0.04 eV (2.9%), where the percentages are of those energies' mean size.", "method": "Plane-wave PAW DFT. rev-vdW-DF2 made the structures and vibrations, from starts that learned potentials proposed, and r²SCAN+rVV10, optB88-vdW and RPBE are single points on those structures. optB88-vdW is close kin to rev-vdW-DF2, so their agreement shows little, and RPBE has no dispersion, so it binds large fragments too weakly. A star marks what is adsorbed. Each fragment is alone in its cell on a clean face, where a film that grows is crowded and rough. Energies are electronic, with no zero-point energy unless they say so. The slab is Al60Ni30, with its lowest 50 atoms held, in a cell of 1.21 nm² by 27.5 Å, with a dipole correction. Its k-mesh is 2×2 shifted for structures and 3×3 for energies, which are extrapolated from a Gaussian smearing of 0.2 eV. Each energy had a search for lower electronic states. rev-vdW-DF2's also tested for a magnet, and the other methods have spin only where it found one. Free molecules and solids were relaxed in rev-vdW-DF2 too, in cells and meshes of their own, and each method has one cutoff for them and the slab. Atoms count as bonded within 1.22 times the sum of their covalent radii plus 0.1 Å, and hollows of different stacking aren't told apart. Wavenumbers are with the slab held still, so by the reduced mass the stretch of a bond to one of its atoms is too low, by up to about half where that atom is much the lighter.", "search": "The learned potential PET-MAD relaxed 112 starts, which were made by docking it at random sites. It then tried 96 changes to the lowest. Another learned potential relaxed 144 more starts. DFT relaxed 5 of the proposed structures.", "known_errors": ["Against 9 binding energies of H, O and small molecules on Ru, Rh and Ir, derived from measurements, the mean absolute error was 0.33 eV (29% of the mean size) in rev-vdW-DF2, 0.49 (43%) in r²SCAN+rVV10, 0.33 (29%) in optB88-vdW and 0.29 (25%) in RPBE. In rev-vdW-DF2, all of them were too strong. RPBE's error is mostly that of NH₃ and two alkanes, which it binds too weakly or not at all. In rev-vdW-DF2, 7 differences between them of over 0.2 eV (0.61 on average) were 25% off, and 100% had the right sign. So rev-vdW-DF2 missed our pass mark (0.2 eV and 25%, with differences under 50% off and 85% right in sign). Trends between faces are barely tested. No measured case had a halogen, a precursor or a large ligand, or was on Mo or a compound.", "A random 75 early fragments were searched again, about three times as hard and from another seed. In rev-vdW-DF2 that found a state over 0.1 eV lower (3% of a mean formation energy) in 6 of them, by at most 0.8 eV. The larger ones among them had had about 50 to 65 starts on PET-MAD, where later ones have 112."], "adsorption_energy_eV": {"reaction": "cyclo[CH(CH2CH3)CH2CH2CH2CH2](g) → cyclo[CH(CH2CH3)CH2CH2CH2CH2]*", "rev-vdW-DF2": -0.58, "r²SCAN+rVV10": -0.57, "optB88-vdW": -0.69, "RPBE": 0.23, "range": "0.92 eV, 178% of their mean size (0.12 eV without RPBE)", "signs": "differ, but only by RPBE's"}, "formation_energy_eV": {"reaction": "7 CH4(g) → cyclo[CH(CH2CH3)CH2CH2CH2CH2]* + 7 H2(g)", "rev-vdW-DF2": 4.05, "r²SCAN+rVV10": 4.7, "optB88-vdW": 3.96, "RPBE": 5.9, "range": "1.94 eV, 42% of their mean size (0.74 eV without RPBE)", "signs": "agree"}, "desorption": {"about": "Whole, by detailed balance with an ideal gas, assuming that every collision sticks with no barrier, on 15 sites a nm². It may react sooner. The adsorbate's atoms vibrate harmonically on a rigid slab, with imaginary modes and those under 50 cm⁻¹ raised to that, which understates the entropy of what is loosely bound.", "°C": [200, 300, 400], "rev-vdW-DF2_zero_point_change_on_adsorbing_eV": -0.03, "free_energy_of_adsorption_at_10_Pa_eV": {"rev-vdW-DF2": [0.64, 0.89, 1.13], "r²SCAN+rVV10": [0.65, 0.9, 1.14], "optB88-vdW": [0.53, 0.78, 1.02]}, "log10_rate_constant_per_s": {"rev-vdW-DF2": [10.7, 11.7, 12.3], "r²SCAN+rVV10": [10.8, 11.8, 12.4], "optB88-vdW": [9.5, 10.7, 11.5], "range": [1.3, 1.1, 0.9]}, "unbound_at_this_structure_or_too_weakly_bound_for_a_rate_in": ["RPBE"]}, "in_rev-vdW-DF2": {"bonded": "no bond to the slab", "bonds_to_the_slab_Å": "none, and the nearest contact is 2.44 Å", "own_bonds_Å": {"C1–C5": 1.53, "C5–C8": 1.52, "C8–C10": 1.54, "C10–C13": 1.55, "C13–C16": 1.54, "C8–C19": 1.53, "C16–C19": 1.53}, "bader_charge_e": -0.14, "bader_charges_e": {"C1": 0.02, "C5": 0.06, "C8": 0.05, "C10": 0.02, "C13": 0.03, "C16": 0.04, "C19": 0.03}, "work_function_eV": {"clean": 3.87, "with_it": 3.53}, "largest_move_of_a_slab_atom_Å": 0.04, "wavenumbers_cm-1": "24 33 42 58 66 72 78 121 185 209 244 382 415 531 595 745 745 794 844 879 906 924 935 953 998 1016 1030 1082 1121 1159 1162 1181 1224 1229 1246 1252 1265 1272 1290 1317 1325 1349 1403 1421 1427 1429 1435 1442 1450 2691 2784 2885 2905 2910 2924 2932 2936 2956 2968 2975 2978 2990 3009", "poses_and_their_eV_above_it_on_the_structures_mesh": [["no bond to the slab", 0.0], ["no bond to the slab", 0.04]], "structure_Å": "C1 0.00 0.00 3.54; H2 0.98 -0.31 3.93; H3 -0.74 -0.74 3.86; H4 0.06 -0.06 2.43; C5 -0.37 1.41 3.98; H6 -0.41 1.46 5.08; H7 0.43 2.11 3.67; C8 -1.70 1.91 3.42; H9 -1.62 1.88 2.30; C10 -2.07 3.35 3.84; H11 -1.68 3.54 4.85; H12 -1.59 4.09 3.17; C13 -3.62 3.43 3.81; H14 -3.98 4.19 3.10; H15 -4.01 3.70 4.80; C16 -4.10 2.02 3.42; H17 -4.25 1.97 2.31; H18 -5.06 1.74 3.86; C19 -2.94 1.09 3.79; H20 -2.94 0.89 4.88; H21 -2.99 0.11 3.28"}, "run_times": ["a search for a fragment's poses with the learned potential PET-MAD (111 atoms): 1,534 s on 16 vCPUs (Intel Xeon).", "relaxations with a learned potential, and not DFT (111 atoms): 22 s on one shared H100.", "rev-vdW-DF2 relaxation of a slab, 6 runs (90 to 111 atoms): 31 to 544 s each on 16 vCPUs (AMD EPYC, Intel Xeon).", "rev-vdW-DF2 single point on a slab, with a search for lower electronic states, 3 runs (90 to 111 atoms): 22 to 587 s each on 16 vCPUs (AMD EPYC, Intel Xeon).", "r²SCAN+rVV10 single point on a slab, with a search for lower electronic states, 2 runs (90 to 111 atoms): 180 to 209 s each on 16 vCPUs (AMD EPYC, Intel Xeon).", "optB88-vdW single point on a slab, with a search for lower electronic states, 2 runs (90 to 111 atoms): 112 to 123 s each on 16 vCPUs (Intel Xeon).", "RPBE single point on a slab, with a search for lower electronic states, 2 runs (90 to 111 atoms): 50 to 205 s each on 16 vCPUs (AMD EPYC, Intel Xeon).", "rev-vdW-DF2 force constants of an adsorbate by finite differences in the DFT code, 4 runs (111 atoms): 530 to 1,450 s each on 16 vCPUs (AMD EPYC, Intel Xeon)."]}